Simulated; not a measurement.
{"formula": "Ni4Ta2O9", "space_group": "P-3c1", "property": "dielectric response", "method": {"name": "r²SCAN+U (U = 2.4 eV on Ni) finite displacements for the vibrations and the Born charges, by forces and Berry phases, and HSE06 perturbation theory for the electronic permittivity, at 0 K, in its magnetic order", "program": "dft", "known_error": "In our tests of this method on magnetic insulators in which HSE06 gave a value, most of them with a U, the electronic permittivity was typically 5% from the measured one (12 crystals, whose mean errors reached 10%), and the static one typically 7% (15, many measured at room temperature, whose mean errors reached 21%)."}, "notes": ["Perturbation theory here doesn't take r²SCAN with spin, so the electronic permittivity is HSE06's, on the same structure.", "The indices and the reflectance, at normal incidence, hold well below the gap and above the vibrations, and the polarisability is by Clausius and Mossotti's relation. A single permittivity is a mean over directions, and the single index and the reflectance follow from the mean electronic permittivity. The principal indices are listed lowest first, and the birefringence is their spread.", "Tensors have x along a and y in the plane of a and b, and a Born tensor is that of the atom at its site's listed position, with a row for each direction of the field. An element's sites are numbered in the structure's order.", "The listed frequencies are harmonic, at Γ and transverse, with each degenerate set given once. Stability away from Γ wasn't calculated.", "The values leave out spin–orbit coupling.", "The remaining notes are on the crystal's structure and ground state.", "In our tests on oxides of divalent Mn or Ni, the gap in r²SCAN with a U was mostly too narrow, by up to 1.8 eV.", "r²SCAN+U can choose the wrong magnetic order, or give one to a crystal that really has none."], "structure": {"cell": {"a": 5.105, "c": 14.093}, "sites": [["Ni", "4d", "1/3", "2/3", 0.0121], ["Ni", "4d", "1/3", "2/3", 0.3139], ["Ta", "4c", 0, 0, 0.1433], ["O", "6f", 0.2907, 0, 0.25], ["O", "12g", 0.0228, 0.3458, 0.9161]], "relaxed_in": "r²SCAN+U (U = 2.4 eV on Ni)", "starting_structure": "a calculated one from the Alexandria database"}, "values": {"static_permittivity": 13.3, "electronic_permittivity": 4.55, "ionic_permittivity": 8.71, "refractive_index": 2.13, "principal_refractive_indices": [2.106, 2.146, 2.146], "birefringence": 0.04, "reflectance_below_the_gap": 0.131, "electronic_polarisability_Å3_per_formula_unit": 20.6, "static_permittivity_tensor": [[13.1, 0, 0], [0, 13.1, 0], [0, 0, 13.6]], "electronic_permittivity_tensor": [[4.61, 0, 0], [0, 4.61, 0], [0, 0, 4.43]], "born_charges_e": [{"site": "Ni1", "mean": 2.4, "tensor": [[2.32, -0.03, 0], [0.03, 2.32, 0], [0, 0, 2.55]]}, {"site": "Ni2", "mean": 2.08, "tensor": [[2.23, -0.01, 0], [0.01, 2.23, 0], [0, 0, 1.78]]}, {"site": "Ta", "mean": 5.96, "tensor": [[6.05, 0.3, 0], [-0.3, 6.05, 0], [0, 0, 5.77]]}, {"site": "O1", "mean": -2.36, "tensor": [[-2.85, 0, 0], [0, -1.63, 0.46], [0, 0.36, -2.6]]}, {"site": "O2", "mean": -2.3, "tensor": [[-1.75, 0.54, 0.56], [0.52, -3.08, -0.68], [0.68, -0.87, -2.07]]}], "infrared_active_frequencies_cm-1": [62, 157, 174, 192, 227, 243, 245, 282, 291, 301, 358, 373, 393, 408, 452, 461, 566, 567, 613, 615, 750], "permittivity_that_each_adds": [0.24, 0.08, 0.02, 0.0, 0.01, 0.0, 0.01, 0.78, 0.84, 2.23, 1.59, 0.03, 0.65, 0.01, 0.26, 0.61, 0.39, 0.0, 0.31, 0.58, 0.05], "other_optical_frequencies_cm-1": [77, 106, 121, 156, 162, 163, 177, 203, 204, 205, 220, 233, 250, 252, 274, 281, 286, 344, 350, 363, 372, 383, 383, 393, 441, 462, 464, 468, 566, 625, 625, 639, 641, 667, 787, 796, 801], "highest_polar_longitudinal_frequency_cm-1": 786}, "ground_state": {"method": "r²SCAN+U", "program": "dft", "energy_above_hull_meV_per_atom": 17, "magnetic_order": "antiferromagnetic"}, "notes_on_the_results": {"notes": ["Of the 8.71 that the ions add to the mean permittivity, 2.23 comes from the vibration at 301 cm⁻¹ (kinetic energy 81% O and 16% Ni), 1.59 from that at 358 cm⁻¹ (90% O) and 0.84 from that at 291 cm⁻¹ (82% O and 17% Ni). The lowest vibration that adds 0.1 or more is at 62 cm⁻¹ (63% Ta, 25% Ni and 12% O), and adds 0.24. The polar vibrations' mean frequency, weighted by what each adds and taken over inverse squares, is 253 cm⁻¹.", "The lowest optical vibration's kinetic energy is 63% Ta, 25% Ni and 12% O, and the highest one's 98% O.", "The structure's symmetry forbids piezoelectricity.", "For comparison, the crystal was relaxed again and calculated wholly in PBEsol, with a U of 6.2 eV on Ni. Its volume there is 0.3% smaller. Its gap on the k-mesh is then 3.40 eV. That gives a mean electronic permittivity of 5.13 and a static one of 14.1, with the lowest vibration at 61 cm⁻¹. That relaxation, and any run in PBEsol with phonons or Berry phases, count in this record's times, but not in its values."]}, "run_times": {"this_property": ["r²SCAN+U finite-difference Γ-point phonons with their ground state (30 atoms, 36 k-points, spin-polarised): 8.8 min on 16 vCPUs (AMD EPYC).", "r²SCAN+U single point with Berry-phase polarisation (30 atoms, 50 k-points, spin-polarised): 35 s on 4 vCPUs (AMD EPYC).", "r²SCAN+U single point with Berry-phase polarisation, 15 runs (30 atoms, 50 k-points, spin-polarised): 28 to 80 s each on 16 vCPUs, summing to 9.5 min.", "HSE06 single point (30 atoms, 9 k-points, spin-polarised): 40 s on 16 vCPUs (AMD EPYC).", "HSE06 DFPT permittivity and Born charges with their ground state (30 atoms, 9 k-points, further k-points of its own for the field's response, spin-polarised): 5.8 min on 16 vCPUs (AMD EPYC).", "PBEsol+U single point (30 atoms, 36 k-points, spin-polarised): 23 s on 4 vCPUs (AMD EPYC).", "PBEsol+U single point (30 atoms, 144 k-points, spin-polarised): 21 s on 16 vCPUs (AMD EPYC).", "PBEsol+U relaxation (30 atoms, 36 k-points, spin-polarised, 6 steps): 22 s on 16 vCPUs (AMD EPYC).", "PBEsol+U single point with band energies, 3 runs (30 atoms, 144 k-points, spin-polarised): from 33 s (bands at 25 k-points) to 42 s (bands at 49 k-points) on 16 vCPUs (AMD EPYC), summing to 1.9 min.", "PBEsol+U DFPT Γ-point phonons, permittivity and Born charges with their ground state (30 atoms, 36 k-points, further k-points of its own for the field's response, spin-polarised): 2.9 min on 16 vCPUs (AMD EPYC).", "Together these used 8.1 vCPU-hours."]}}